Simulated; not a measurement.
{"formula": "GaN", "space_group": "P6_3mc", "property": "relaxed structure and formation energy", "method": {"name": "r²SCAN", "program": "dft", "known_error": "On compounds other than oxides and halides in our tests, it missed measured formation enthalpies by 0.06 eV per atom and volumes by 1.6% on average. Its competing phases and elements may have used one too. Put on one zero, their energies agreed within 0.13 meV per atom in nine of ten, but about one magnetic run in fifty ended in another state."}, "notes": ["A learned potential took the relaxation's first steps, and DFT finished it. No distortion of lower symmetry was looked for, except any that an order of spins or orbitals brings, so the crystal may be unstable against one.", "The hull is built from a list of measured and predicted phases of these elements, in the same method. Most of those were relaxed by a learned potential and then loosely by DFT, which in a few left the potential's cell as it was.", "The formation energy is relative to α-Ga and N₂ molecules.", "The relaxed crystal is itself among the listed phases, one from the Materials Project.", "The gap in r²SCAN is typically 20 to 30% too narrow, by our tests."], "structure": {"cell": {"a": 3.183, "c": 5.183}, "sites": [["Ga", "2b", "1/3", "2/3", 0], ["N", "2b", "1/3", "2/3", 0.3768]], "relaxed_in": "r²SCAN", "before_relaxation": {"source": "a calculated one from the Materials Project", "space_group": "P6_3mc", "cell": {"a": 3.189, "c": 5.192}, "sites": [["Ga", "2b", "1/3", "2/3", 0], ["N", "2b", "1/3", "2/3", 0.3768]]}}, "values": {"formation_energy_eV_per_atom": -0.653, "energy_above_hull_meV_per_atom": 0, "cohesive_energy_eV_per_atom": 4.47, "band_gap_eV": 2.35, "gap_is_direct": true, "least_direct_gap_eV": 2.35, "density_g_per_cm3": 6.11, "volume_Å3_per_atom": 11.37, "magnetic_order": "none", "dimensions_of_bonding": 3, "is_polar": true, "nearest_neighbours_Å": {"Ga–N": 1.95}, "neighbours": {"Ga": "4 N at 1.95 Å [GaN₄ tetrahedron]", "N": "4 Ga at 1.95 Å"}, "shortest_distances_of_other_pairs_Å": {"Ga–Ga": 3.18}, "lowest_mixture_of_other_formulas": [{"formula": "N2", "space_group": "Pa-3", "share_of_atoms": 0.5, "formation_energy_eV_per_atom": -0.016, "structure_is_from": "the Materials Project"}, {"formula": "Ga", "share_of_atoms": 0.5}], "energy_above_that_mixture_meV_per_atom": -646}, "measured": ["The measured enthalpy of formation is −0.81 eV per atom, at 298 K, taken here to be of the form with space group P6_3mc (quoted by Stevanović et al., Physical Review B, 2012).", "Another published value of the enthalpy of formation is −0.67 eV per atom, a quantity whose measured values have been debated, taken here to be of the form with space group P6_3mc (quoted by Jackson and Walsh, arXiv:1309.6232, 2013).", "The measured band gap is 3.5 eV, at 1.6 K, from photoluminescence excitation spectra, taken here to be of the form with space group P6_3mc (quoted by Mohn et al., Journal of Chemical Theory and Computation, 2026).", "The measured binding energy of the exciton is 0.0254 eV (quoted by Xu et al., arXiv:cond-mat/0501724, 2005).", "The measured slope of the gap with temperature is −0.42 meV/K, at 295 K (quoted by Wu et al., Journal of Applied Physics, 2003).", "The measured zero-point shift of the gap is −180 meV, from extrapolating the gap's dependence on temperature (quoted by Miglio et al., arXiv:2011.12765, 2020).", "The measured electron mass is 0.2 mₑ (quoted by Barbosa et al., Scientific Reports, 2019).", "The measured positron lifetime in the perfect crystal is 166 ps, at 10 K, on a single crystal (quoted by Tuomisto and Makkonen, Reviews of Modern Physics, 2013).", "The measured positron lifetime in a vacancy of Ga is 235 ps, in a vacancy-related defect, by the paper's assignment, from 200 to 500 K, on a single crystal (quoted by Tuomisto and Makkonen, Reviews of Modern Physics, 2013).", "The measured bulk modulus is 210 GPa, from the elastic constants (quoted by Toher et al., arXiv:1611.05714, 2016).", "The measured isotropic shear modulus is 123 GPa, from the elastic constants (quoted by Toher et al., arXiv:1611.05714, 2016).", "The measured isotropic Poisson's ratio is 0.255, from the elastic constants (quoted by Toher et al., arXiv:1611.05714, 2016).", "The measured longitudinal speed of sound is 7.8 km/s, from the single-crystal elastic constants (assessed by Råsander and Moram, arXiv:1804.06924, 2018).", "The measured transverse speed of sound is 4.44 km/s, from the single-crystal elastic constants (assessed by Råsander and Moram, arXiv:1804.06924, 2018).", "The measured Debye temperature is 653 K, from the single-crystal elastic constants (assessed by Råsander and Moram, arXiv:1804.06924, 2018).", "The measured heat capacity is 17.58 J/(K·mol of atoms), at 300 K (quoted by Adachi, Properties of Semiconductor Alloys, 2009).", "The measured standard entropy is 18.2 ± 1.5 J/(K·mol of atoms), at 298 K, by low-temperature heat-capacity calorimetry (quoted by Davydov and Anderson, III-V Nitride Materials and Processes III, 1998).", "The measured linear thermal expansion is 4.1 × 10⁻⁶/K, at 300 K, by x-ray diffraction (quoted by Kremer et al., arXiv:cond-mat/0503522, 2005).", "Another published value of the linear thermal expansion is 3.37 × 10⁻⁶/K, at room temperature (quoted by Schick et al., arXiv:1701.03966, 2017).", "The measured thermal conductivity of the lattice is 200 W/(m K), along c, at 300 K, by time-domain thermoreflectance, on a single crystal (Zheng et al., Physical Review Materials, 2019).", "The measured thermal conductivity of the lattice is 209 W/(m K), in the basal plane, at 300 K, by time-domain thermoreflectance, on a single crystal (Zheng et al., Physical Review Materials, 2019).", "The measured highest zone-centre phonon that isn't an LO mode is 692 cm⁻¹, a silent mode, inactive in Raman and infrared spectra, at 300 K, by inelastic x-ray scattering, on a single crystal (Ruf et al., Physical Review Letters, 2001).", "The measured electronic permittivity is 5.11, in the basal plane, at room temperature, by infrared reflectance, on a film (Chen et al., Proceedings of SPIE, 2008).", "The measured refractive index is 2.342, for light of 1,064 nm polarised along c, by prism coupling, on a film (Sanford et al., Journal of Applied Physics, 2003).", "The measured refractive index is 2.304, for light of 1,064 nm polarised in the basal plane, by prism coupling, on a film (Sanford et al., Journal of Applied Physics, 2003).", "The measured piezoelectric coefficient d₃₃ is 3.1 pC/N (quoted by Sivadasan et al., arXiv:1605.03340, 2016).", "The measured electron affinity is 3.3 eV, on the clean (0001) face, by ultraviolet photoemission (Wu and Kahn, Applied Surface Science, 2000).", "The measured electron affinity is 4.06 eV, on the (10-10) face, by scanning tunnelling spectroscopy (quoted by Auzelle et al., arXiv:1908.03376, 2019).", "The measured quadrupole coupling of its Ga atoms is 2.8 MHz, for ⁶⁹Ga, by nuclear magnetic resonance, on a polycrystal (Han et al., The Journal of Chemical Physics, 1988).", "The measured quadrupole coupling of its N atoms is 0.0241 MHz, for ¹⁴N, at 296 K, on a film (quoted by Yesinowski et al., Physical Review B, 2017).", "The measured binding energy of the core level of its N atoms is 395.4 eV, for the 1s line, counted from the valence band's top, by x-ray and ultraviolet photoemission, on a film (King et al., Journal of Electronic Materials, 1999).", "The measured elastic constants are C₁₁ = 390 GPa, C₁₂ = 145 GPa, C₁₃ = 106 GPa, C₃₃ = 398 GPa and C₄₄ = 105 GPa, at room temperature, on a single crystal (quoted by Yousefpour and Bhattacharya, arXiv:2612.09144, 2026).", "The measured elastic constant C₆₆ is 123 ± 10 GPa (quoted by Qin et al., Materials, 2017).", "A measured enthalpy of formation is usually for about 298 K, and from the elements in their standard states. It includes zero-point motion and the heat that the compound and its elements take up from 0 K, which a calculated formation energy leaves out.", "A measured gap includes the effects of vibrations and of spin–orbit coupling, which usually narrow it, and an optical one is lower again by the exciton's binding. Where the gap is indirect, a value that isn't said to be direct or indirect may be the lowest direct gap.", "Measured: band gap 3.39 eV (2H, 300 K).", "Measured: band gap 3.4 eV (wurtzite, at Γ).", "Measured: band gap 3.3 eV (298 K).", "Measured: band gap 3.42 eV (wurtzite, 300 K).", "Measured: band gap 3.4 eV (bulk).", "Measured: band gap 3.51 eV (wurtzite, 2 K).", "Measured: cohesive energy 4.53 eV per atom (wurtzite).", "Measured: cohesive energy 4.56 eV per atom.", "Measured: cohesive energy 4.64 eV per atom (wurtzite).", "Measured: density 6.1 g/cm³ (hexagonal, 293 K).", "Measured: density 6.15 g/cm³ (wurtzite).", "Measured: density 6.07 g/cm³ (hexagonal).", "Measured: formation enthalpy -100 kJ/mol, or -0.54 eV/atom.", "Measured: formation enthalpy -37.7 kcal/mol, or -0.817 eV/atom (N2 equilibrium pressure).", "Measured: formation enthalpy -37.7 kcal/mol (N2 equilibrium pressure).", "Measured: volume 11.52 Å³/atom (diffraction)."], "notes_on_the_results": {"notes": ["Through its 4 N, Ga shares corners with 12 Ga (Ga–N–Ga 109 to 110°).", "Another structure of this formula, one from the Materials Project in space group F-43m, lies 7 meV per atom above the crystal.", "No moments survive from a start with parallel spins.", "The band gap is direct, at Γ."]}, "run_times": {"relaxation_and_ground_state": ["r²SCAN single point, 2 runs (4 atoms): 4 s (245 k-points, spin-polarised) and 5 s (1,008 k-points) on 4 vCPUs (Intel Xeon).", "r²SCAN relaxation (4 atoms, 245 k-points, 4 steps): 4 s on 4 vCPUs (Intel Xeon).", "r²SCAN single point with band energies, 2 runs (4 atoms, 245 k-points): 5 s (bands at 3 k-points) and 7 s (bands at 125 k-points) on 4 vCPUs (Intel Xeon).", "Together these used 1.7 vCPU-minutes."]}}